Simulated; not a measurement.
{"formula": "MgZr2Zn6", "space_group": "P6/mmm", "property": "orbital make-up of the electronic states", "method": {"name": "r²SCAN, with Löwdin's projections of the states", "program": "our DFT code", "known_error": "In our tests on 61 crystals, our DFT code and VASP agreed within 0.05 eV on a centre and 1 point on a share nine times in ten, but another choice of orbitals often changes a share by 10 to 60% of itself, and typically moves a centre by 0.1 eV, or by 0.3 for an early metal's d and 0.7 for a metal's p."}, "notes": ["Our DFT code projects the states on free atoms' orbitals, made orthogonal by Löwdin's method, and our own script averages over energy, so counts and shares are approximate.", "A shell's centre is the mean energy of the middle 80% of its filled states, over all its element's atoms, and its marks are the means around their 10% and 90% points. Its count includes its share of the bonds, so a formally empty shell has one too.", "In our tests against measurement (in arXiv:1505.05245 and arXiv:2007.11150), r²SCAN put the d states of Zn and Cd 1.6 to 3.2 eV too high.", "Energies are from the Fermi level, and states are counted down to −17 eV. A shell may have gaps between its marks, so its centre is a mean and needn't be a level. Weight in a distant band can pull a mark far out, and the centre too.", "Densities of states are of both spins, and are converged to about 5%, except beside narrow peaks and in dips. Those at the Fermi level are averaged over about 0.1 eV, so beside a steep edge they take in its tail."], "caution": "Some of these results are doubtful; see the notes after them.", "structure": {"cell": {"a": 7.484, "c": 3.138}, "sites": [["Mg", "1a", 0, 0, 0], ["Zr", "2c", "1/3", "2/3", 0], ["Zn", "6k", 0.3337, 0, 0.5]], "relaxed_in": "r²SCAN", "starting_structure": "a calculated one from the Alexandria database"}, "values": {"filled_shells": {"Zr 4d": {"electrons_per_atom": 3.7, "centre_eV": -1.79, "lower_mark_eV": -5.5, "upper_mark_eV": -0.3}, "Zn 3d": {"electrons_per_atom": 10.0, "centre_eV": -7.41, "lower_mark_eV": -7.9, "upper_mark_eV": -6.9}}, "states_at_the_fermi_level_per_eV_per_atom": 0.35, "mean_states_per_eV_per_atom_in_ranges_from_the_fermi_level": {"−1.5 to 0 eV": 0.54, "−0.3 to 0 eV": 0.44, "0 to 0.3 eV": 0.4, "0 to 1.5 eV": 0.37}, "shares_at_the_fermi_level_percent": {"Zr 4d": 58, "Zn 3d": 2, "the rest": 40}, "states_at_the_fermi_level_per_eV_per_atom_of_its_element": {"Zr 4d": 0.92, "Zn 3d": 0.012}}, "ground_state": {"method": "r²SCAN", "program": "our DFT code", "energy_above_hull_meV_per_atom": 54, "magnetic_order": "antiferromagnetic"}, "notes_on_the_results": {"notes": ["Within 1.5 eV of the Fermi level the density of states, per eV and atom and averaged over about 0.1 eV, is highest (0.67) at −0.45 eV. It stays above half of that from −2.03 to +1.28 eV, which reaches beyond those 1.5 eV. Within 1.5 eV of the Fermi level it is lowest (0.27) at +1.45 eV.", "The rest of the states lies in shells that aren't named, such as most elements' outer s, or in no orbital, as between the atoms. At the Fermi level it is so large that the named shells are a poor description. Most metals' empty p shells aren't projected on, so their neighbours' counts and shares take in part of that weight.", "The remaining notes are on the crystal's structure and ground state.", "Only some starts reach its moments, and DFT often gives such a metal moments that the real one lacks, so this one's may not be real."]}, "run_times": {"this_property": ["Our DFT code, r²SCAN single point with density of states (9 atoms, 396 k-points, 2,100-point k-mesh for the density of states, spin-polarised): 59 s on 16 vCPUs (AMD EPYC)."]}}